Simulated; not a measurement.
{"formula": "Nb2RuPd6", "space_group": "C2/m", "property": "orbital make-up of the electronic states", "method": {"name": "r²SCAN, with Löwdin's projections of the states", "program": "our DFT code", "known_error": "In our tests on 61 crystals, our DFT code and VASP agreed within 0.05 eV on a centre and 1 point on a share nine times in ten, but another choice of orbitals often changes a share by 10 to 60% of itself, and typically moves a centre by 0.1 eV, or by 0.3 for an early metal's d and 0.7 for a metal's p."}, "notes": ["Our DFT code projects the states on free atoms' orbitals, made orthogonal by Löwdin's method, and our own script averages over energy, so counts and shares are approximate.", "A shell's centre is the mean energy of the middle 80% of its filled states, over all its element's atoms, and its marks are the means around their 10% and 90% points. Its count includes its share of the bonds, so a formally empty shell has one too.", "Energies are from the Fermi level, and states are counted down to −12 eV, or −17 for Nb 4d. A shell may have gaps between its marks, so its centre is a mean and needn't be a level. Weight in a distant band can pull a mark far out, and the centre too.", "Densities of states are of both spins, and are converged to about 5%, except beside narrow peaks and in dips. Those at the Fermi level are averaged over about 0.1 eV, so beside a steep edge they take in its tail.", "The rest of the states lies in shells that aren't named, such as most elements' outer s, or in no orbital, as between the atoms. Most metals' empty p shells aren't projected on, so their neighbours' counts and shares take in part of that weight."], "values": {"filled_shells": {"Nb 4d": {"electrons_per_atom": 4.0, "centre_eV": -3.09, "lower_mark_eV": -5.3, "upper_mark_eV": -0.5}, "Ru 4d": {"electrons_per_atom": 7.3, "centre_eV": -2.63, "lower_mark_eV": -5.1, "upper_mark_eV": -0.6}, "Pd 4d": {"electrons_per_atom": 9.2, "centre_eV": -3.3, "lower_mark_eV": -5.2, "upper_mark_eV": -1.3}}, "states_at_the_fermi_level_per_eV_per_atom": 0.74, "mean_states_per_eV_per_atom_in_ranges_from_the_fermi_level": {"−1.5 to 0 eV": 0.89, "−0.3 to 0 eV": 0.74, "0 to 0.3 eV": 0.65, "0 to 1.5 eV": 0.68}, "shares_at_the_fermi_level_percent": {"Pd 4d": 35, "Nb 4d": 30, "Ru 4d": 18, "the rest": 17}, "states_at_the_fermi_level_per_eV_per_atom_of_its_element": {"Nb 4d": 0.99, "Ru 4d": 1.18, "Pd 4d": 0.39}}, "structure": {"cell": {"a": 12.023, "b": 3.841, "c": 6.263, "beta": 108.72}, "sites": [["Nb", "4i", 0.4429, 0, 0.6919], ["Ru", "2a", 0, 0, 0], ["Pd", "4i", 0.1057, 0, 0.662], ["Pd", "4i", 0.2204, 0, 0.335], ["Pd", "4i", 0.3342, 0, 1]], "relaxed_in": "r²SCAN", "starting_structure": "a calculated one from the Alexandria database"}, "ground_state": {"method": "r²SCAN", "program": "our DFT code", "energy_above_hull_meV_per_atom": 76, "magnetic_order": "none"}, "notes_on_the_results": {"notes": ["Within 1.5 eV of the Fermi level the density of states, per eV and atom and averaged over about 0.1 eV, is highest (1.34) at the lower end of that range. Within 1.5 eV of the Fermi level it is lowest (0.48) at +0.35 eV."]}, "run_times": {"this_property": ["Our DFT code, r²SCAN single point with density of states (9 atoms, 600 k-points, 3,564-point k-mesh for the density of states): 37 s on 16 vCPUs (AMD EPYC)."]}}